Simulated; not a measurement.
{"formula": "C11H12Cl2N2OS", "space_group": "P-1", "property": "spin–orbit splittings at the band edges", "method": {"name": "r²SCAN with spin–orbit coupling", "program": "dft", "known_error": "In our tests on 11 semiconductors with no atom heavier than tellurium, r²SCAN's split-off energies were typically 5% under the measured ones (in Carrier and Wei, arXiv:cond-mat/0403409), while its gaps are usually too narrow, and its spin splittings have had only one test against measurement (Sakano et al., arXiv:1205.3005)."}, "notes": ["The bands, and so the gap, were made self-consistent with spin–orbit coupling, with no atom moved.", "The crystal has an inversion, which with time reversal keeps every level twofold, so no band's spins are split.", "Coordinates of k are in the reciprocal axes of the conventional cell.", "The remaining notes are on the crystal's structure and ground state.", "In a crystal of molecules, the gap in r²SCAN+rVV10 was typically 35 to 45% narrower than by G₀W₀ in our tests."], "values": {"r²SCAN_gap_without_the_coupling_eV": 3.26, "r²SCAN_gap_with_the_coupling_eV": 3.26, "valence_top_at": "zone-boundary point k = (0, 0.5, 0)", "conduction_bottom_at": "zone-boundary point k = (0.5, −0.5, 0)", "valence_spin_splitting_meV": 0, "valence_spin_splitting_coefficient_α_eV_Å": 0, "conduction_spin_splitting_meV": 0, "conduction_spin_splitting_coefficient_α_eV_Å": 0}, "structure": {"cell": {"a": 5.958, "b": 10.877, "c": 11.065, "alpha": 110.42, "beta": 99.83, "gamma": 105.28}, "sites": [["C", "2i", -0.0028, 0.343, 0.0955], ["C", "2i", 0.0411, 0.4847, 0.3264], ["C", "2i", 0.1178, 0.3965, 0.2319], ["C", "2i", 0.1406, 0.2502, 0.5724], ["C", "2i", 0.157, 0.4805, 0.7158], ["C", "2i", 0.2007, 0.6207, 0.9467], ["C", "2i", 0.2785, 0.5326, 0.8519], ["C", "2i", 0.2786, 0.9637, 0.826], ["C", "2i", 0.3491, 0.8457, 0.7387], ["C", "2i", 0.3931, 0.2168, 0.4152], ["C", "2i", 0.4492, 0.101, 0.3174], ["H", "2i", 0.1373, 0.5282, 0.4325], ["H", "2i", 0.1331, 0.9239, 0.8655], ["H", "2i", 0.1631, 0.0659, 0.4536], ["H", "2i", 0.1913, 0.7684, 0.6546], ["H", "2i", 0.2712, 0.3678, 0.2632], ["H", "2i", 0.2163, 0.0184, 0.7683], ["H", "2i", 0.2808, 0.0303, 0.2365], ["H", "2i", 0.3613, 0.4287, 0.5763], ["H", "2i", 0.4302, 0.5031, 0.8841], ["H", "2i", 0.433, 0.0416, 0.9119], ["H", "2i", 0.4057, 0.7896, 0.7963], ["H", "2i", 0.5014, 0.9615, 0.6304], ["O", "2i", 0.48, 0.3405, 0.4357], ["N", "2i", 0.2364, 0.3897, 0.6186], ["N", "2i", 0.2316, 0.172, 0.4793], ["S", "2i", 0.0798, 0.8307, 0.3768], ["Cl", "2i", 0.0979, 0.2335, 0.9809], ["Cl", "2i", 0.3459, 0.682, 0.1159]], "relaxed_in": "r²SCAN+rVV10", "starting_structure": "a measured one from the Crystallography Open Database"}, "ground_state": {"method": "r²SCAN+rVV10", "program": "dft", "energy_above_hull_meV_per_atom": 251, "magnetic_order": "none"}, "notes_on_the_results": {"notes": ["Without the coupling, neither edge is a threefold level that lies clear of the other bands, so no split-off energy is given.", "The remaining notes are on the crystal's structure and ground state.", "Its volume ends 7% smaller than in the measured structure from which it began. The calculation leaves out thermal and zero-point expansion."]}, "run_times": {"this_property": ["r²SCAN single point, 2 runs (58 atoms): 7 s (24 k-points) and 30 s (90 k-points) on 16 vCPUs.", "r²SCAN single point with band energies, 2 runs (58 atoms, 24 k-points): 25 s (bands at 44 k-points) and 48 s (bands at 82 k-points) on 16 vCPUs (Intel Xeon).", "r²SCAN+SOC single point with band energies (58 atoms, 24 k-points, with a search for the band edges over many further k-points): 21 s on 16 vCPUs (AMD EPYC).", "Together these used 35 vCPU-minutes."]}}